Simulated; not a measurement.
{"property": "formation energy and charge levels of a defect in a 2D semiconductor or insulator", "host": "monolayer MoTe₂ (2H)", "formula": "MoTe2", "defect": "an adatom of W", "symbol": "W_ad", "series": ["Adatoms on monolayer MoTe₂, with what is put in changing", "Monolayers with W as an adatom, with the host changing"], "method": "Plane-wave PAW DFT in our DFT code, on a free-standing monolayer that repeats only in its plane, with no symmetry and no vibrations. r²SCAN+rVV10 made 133 rough relaxations in a cell of 36 sites at one k-point, from different sites, remade bonds, random moves and net spins, and from the lowest neutral shapes among 120 relaxations in the learned potential PET-MAD and in another. r²SCAN+rVV10 relaxed the lowest few at each charge in the main cell of 108 sites at Γ, and HSE06, which has no dispersion here, relaxed the lowest few of those, and each charge's shape at the next. r²SCAN+rVV10 also tried HSE06's lowest. rev-vdW-DF2 relaxed only r²SCAN+rVV10's lowest, or failing that HSE06's. Each of these three functionals has its own lattice, which is held. Forces were brought under 0.025 eV/Å. The charges from −2 to +2 were tried. The screened hybrid is a single point on HSE06's structure. It is r²SCAN with a share of exact exchange that follows the sheet's calculated screening, from 5% at short range to 100% at long range. Spin–orbit coupling is only in the values that name it, which are single points with any moment along the normal. Each listed charge's lowest state in the main cell was tested by our DFT code's search for lower electronic states. A charged cell is corrected to a lone defect by our own form of the dielectric-slab correction (after Komsa and others, Phys. Rev. X 4, 031044), with r²SCAN+rVV10's static polarisabilities and the far atoms' potentials.", "lab_check_and_known_error": "This kind missed its lab check for levels, sites and ionisation energies, and passed it for the type of doping. The levels were measured by tunnelling in Mo and W dichalcogenides on substrates, while these sheets are free, and are themselves uncertain by 0.1 to 0.35 eV. With spin–orbit shifts added, HSE06's one-electron levels missed 21 measured depths by 0.30 eV on average (14% of the gap, against a mark of 10%), mostly by being shallower, and ordered 87% of clearly different pairs rightly. Its charge transition levels missed 12 by 0.29 eV (15%), the screened hybrid's by 0.27 (14%), and both ordered only 55% rightly. HSE06 had the measured type of doping in 24 of 26 cases, and the site, shape or spin in 10 of 14, some of them measured on thicker crystals, and two hosts' ionisation energies missed by 3% on average. Before doubtful measurements were set aside those were 25 of 29, 10 of 15 and, for three hosts, 6%. No formation energy was checked against a measurement. In r²SCAN+rVV10, and mostly in Mo and W dichalcogenides, a cell about twice as large moved formation energies and levels by 0.02 eV on average (under 1% of the mean energy or gap), though a shallow carrier's can move by 0.2. In that functional VASP repeated 49 formation energies to 0.02 eV on average (0.7% of their mean size), and 99 levels to under 0.01 eV (0.3% of the gap). In 59 cases from across this kind, a search with three times the starts found an HSE06 state that was over 0.1 eV lower (4% of a typical gap) at 10 of 195 charges, by up to 0.85 eV, though at none in a Mo or W dichalcogenide.", "definitions": "A defect counts as named while its guests stay near their sites and no other atom leaves its own by most of a bond. Other defects of the same atoms, such as swaps, weren't searched in full. Charge transition levels are thermodynamic, between the lowest shapes and spins found at each charge, and include the weakly screened energy of charging a sheet in vacuum. Of the band gaps, only the screened hybrid's and G₀W₀'s have that energy too, so a level just beyond another method's edge (a negative depth) can be inside a free sheet's gap. The screened hybrid's depths can be a few tenths of an eV too large, as its gap is mostly wider than G₀W₀'s and lacks spin–orbit coupling. A substrate or a dielectric would narrow the gap, and make donors and acceptors shallower. A carrier spreads over the cell if its mean weight on the outer half of the atoms is over 60% of that on all. A charge that is only such a carrier isn't counted, and a method that doesn't hold a charge has no value for its levels. A defect that is positive at mid-gap acts as a donor, and one that is negative as an acceptor, while a neutral one may still be a deep trap. There two charges are given where a level lies within 0.1 eV, and a neutral defect's spread carrier counts as given up. The screening length is 2π times the in-plane polarisability. One-electron levels are Kohn–Sham eigenvalues above that method's valence band, aligned by the far atoms with no charge correction. They're among the ten bands on either side of the last filled one, less those that spread over the cell. Without spin or spin–orbit coupling each holds two electrons. HSE06's solid reservoirs have r²SCAN+rVV10's cells, which are scaled to its own minimum unless they hold layers, chains or molecules. In a limit that is rich in one of the host's elements, the monolayer sets the other's, and no further compound is considered. A method in which the monolayer is unstable against its elements has no such limits. Heights count from the bent sheet, and nearest atoms are in Å from the defect's middle, with z along the normal. Moments are Hirshfeld's. A small v is a vacancy.", "notes": ["In HSE06 and r²SCAN+rVV10 neutral W_ad is metastable, since the same atoms are lower as another defect, which is described at the end. No barrier between them was calculated, and no other neutral value is of that form.", "W_ad(-1) has opposed moments in HSE06, which favours them, so it may be a broken-symmetry stand-in for the true spin state. Its largest moment is 4.1 μB there, and 4.0 in r²SCAN+rVV10.", "W_ad(-1) ended with other moments in rev-vdW-DF2 than it started with.", "In r²SCAN+rVV10 the level to the charge +2 lies well inside the valence band, and isn't listed.", "At the charge -2, r²SCAN+rVV10 didn't hold a further electron at the defect, though a run held it with the same atoms as another defect.", "In HSE06 and the screened hybrid the charge -1 is stable over less than 0.15 eV, which is within the method's error."], "host_values": {"lattice_constants_Å": {"HSE06": [3.512], "r²SCAN+rVV10": [3.54], "rev-vdW-DF2": [3.538]}, "bonds_in_HSE06_Å": {"Mo–Te": [2.7]}, "band_gap_eV": {"HSE06": 1.57, "screened hybrid": 1.9, "r²SCAN+rVV10": 1.17, "rev-vdW-DF2": 1.11, "r²SCAN+rVV10 with spin–orbit coupling": 1.04, "G₀W₀ from r²SCAN, on HSE06's structure": 1.67}, "valence_band_from_the_vacuum_eV": {"HSE06": -5.22, "screened hybrid": -5.4, "r²SCAN+rVV10": -5.08, "rev-vdW-DF2": -5.08, "r²SCAN+rVV10 with spin–orbit coupling": -4.95}, "static_screening_length_in_r²SCAN+rVV10_Å": 67.6, "carriers_trapped_by_the_perfect_sheet": {"about": "In the same cells and methods, the sheet with no defect was searched for a pair of holes or of electrons that traps itself, from joined atoms and broken bonds, and in HSE06 for a single carrier, from a few distortions. A positive depth means that they are lower trapped than in the band, and a negative one that the state is metastable. No barrier to trapping was calculated, and none of this was checked against a measurement.", "states": [{"carriers": "an electron", "structure_in_HSE06": "No bond is made or broken. The largest moment is 0.78 μB, on Mo.", "transition": "(0/-1)", "below_the_conduction_band_eV": {"HSE06": -0.06, "screened hybrid": 0.02}}, {"carriers": "two electrons", "structure_in_HSE06": "No bond is made or broken. The largest moment is 0.80 μB, on Mo.", "transition": "(0/-2)", "below_the_conduction_band_eV": {"HSE06": -0.33, "screened hybrid": -0.24}}]}, "formation_energy_eV_per_formula_unit": {"HSE06": -1.0, "r²SCAN+rVV10": -0.66, "rev-vdW-DF2": -0.53}}, "formation_energy_when_neutral_eV": {"caution": "Some of these results are doubtful; see the notes after them.", "from bcc W": {"HSE06": 6.58, "r²SCAN+rVV10": 6.7, "rev-vdW-DF2": 6.97}, "notes_on_the_results": {"caution": ["At the charge 0 the same atoms were 4.1 eV lower as another defect, in HSE06, which isn't counted."]}}, "energy_released_as_the_free_neutral_atom_joins_the_sheet_eV": {"HSE06": 1.09, "r²SCAN+rVV10": 1.65, "rev-vdW-DF2": 1.76}, "charge_with_the_Fermi_level_at_mid_gap": {"HSE06": "0", "screened hybrid": "0", "r²SCAN+rVV10": "0", "rev-vdW-DF2": "0"}, "charges_stable_within_the_gap": {"HSE06": [1, 0, -1], "screened hybrid": [1, 0, -1]}, "charge_transition_levels": [{"transition": "(+1/0)", "caution": "Some of these results are doubtful; see the notes after them.", "from_the_vacuum_eV": {"HSE06": -4.67, "screened hybrid": -4.8, "r²SCAN+rVV10": -4.79, "rev-vdW-DF2": -4.72, "r²SCAN+rVV10 with spin–orbit coupling": -4.78}, "above_the_valence_band_eV": {"HSE06": 0.54, "screened hybrid": 0.6, "r²SCAN+rVV10": 0.28, "rev-vdW-DF2": 0.36, "r²SCAN+rVV10 with spin–orbit coupling": 0.17}, "below_the_conduction_band_eV": {"HSE06": 1.03, "screened hybrid": 1.3, "r²SCAN+rVV10": 0.89, "rev-vdW-DF2": 0.75, "r²SCAN+rVV10 with spin–orbit coupling": 0.87}, "notes_on_the_results": {"caution": ["At the charge 0 the same atoms were 4.1 eV lower as another defect, in HSE06, which isn't counted."]}}, {"transition": "(0/-1)", "caution": "Some of these results are doubtful; see the notes after them.", "from_the_vacuum_eV": {"HSE06": -3.7, "screened hybrid": -3.61, "r²SCAN+rVV10": -3.68, "rev-vdW-DF2": -3.8, "r²SCAN+rVV10 with spin–orbit coupling": -3.67}, "above_the_valence_band_eV": {"HSE06": 1.52, "screened hybrid": 1.79, "r²SCAN+rVV10": 1.4, "rev-vdW-DF2": 1.28, "r²SCAN+rVV10 with spin–orbit coupling": 1.28}, "below_the_conduction_band_eV": {"HSE06": 0.05, "screened hybrid": 0.12, "r²SCAN+rVV10": -0.23, "rev-vdW-DF2": -0.17, "r²SCAN+rVV10 with spin–orbit coupling": -0.24}, "notes_on_the_results": {"caution": ["In HSE06 and the screened hybrid the perfect sheet's own level for trapped electrons is deeper than this one or within 0.2 eV of it, so in this step the defect holds them little better, if at all. At the charge 0 the same atoms were 4.1 eV lower as another defect, in HSE06, which isn't counted. At the charge -1 the same atoms were 3.6 eV lower as another defect, in r²SCAN+rVV10, which isn't counted."]}}], "agreement_of_the_methods": "HSE06, r²SCAN+rVV10 and rev-vdW-DF2 agree on the sign of the formation energy from the elements, and span 0.39 eV, or 6% of the largest. HSE06, screened hybrid, r²SCAN+rVV10 and rev-vdW-DF2 agree on its charge at mid-gap. From the vacuum, the 4 functionals' (+1/0) levels span 0.13 eV, or 8% of HSE06's gap. From the vacuum, the 4 functionals' (0/-1) levels span 0.19 eV, or 12% of HSE06's gap.", "states": [{"charge": 1, "method": "HSE06", "net_spin_μB": 5, "structure": "One W lies 1.43 Å beyond the sheet's outer plane of atoms, in line with a site of Mo along the normal, with 3 Te at 2.64 Å and 1 Mo at 3.08 Å.", "largest_moments_μB": ["W 3.49", "Mo 0.26", "Mo 0.16", "Mo 0.16", "Mo 0.16", "Mo 0.16", "Mo 0.16"], "Bader_charges_e": ["W +0.52"], "one_electron_levels_in_the_gap_eV": {"HSE06": ["0.09: up, filled, 36% on Te, 34% on Mo, 30% on W", "1.12: up, empty, 60% on W, 23% on Mo, 17% on Te", "1.31: down, empty, 62% on Mo, 27% on Te, 10% on W", "1.57 (×2): down, empty, 47% on Mo, 35% on Te, 17% on W"], "r²SCAN+rVV10 with spin–orbit coupling": ["0.61: empty", "0.81: empty", "0.94: empty", "1.01: empty"]}, "charge_correction_eV": 0.73, "nearest_atoms": ["W 0.00 0.00 3.32", "Te -1.94 -1.12 1.91", "Te 0.00 2.24 1.91", "Te 1.94 -1.12 1.91", "Mo 0.00 0.00 0.24"], "next_states_found": [{"higher_by_eV": {"HSE06": 0.55}, "net_spin_μB": 3, "structure": "One W lies 1.31 Å beyond the sheet's outer plane of atoms, in line with a site of Mo along the normal, with 3 Te at 2.58 and 2.61 (×2) Å and 1 Mo at 2.94 Å."}]}, {"charge": 0, "method": "HSE06", "net_spin_μB": 6, "structure": "One W lies 1.70 Å beyond the sheet's outer plane of atoms, in line with a site of Mo along the normal, with 3 Te at 2.72 Å and 1 Mo at 3.42 Å.", "largest_moments_μB": ["W 4.20", "Mo 0.71", "Te 0.13", "Te 0.13", "Te 0.13", "Mo 0.12", "Mo 0.11"], "Bader_charges_e": ["W +0.28"], "one_electron_levels_in_the_gap_eV": {"HSE06": ["0.23: up, filled, 59% on W, 23% on Te, 18% on Mo", "0.35 (×2): up, filled, 47% on W, 30% on Mo, 23% on Te", "0.63: up, filled, 41% on W, 34% on Mo, 25% on Te"], "r²SCAN+rVV10 with spin–orbit coupling": ["0.20: filled", "0.28 (×2): filled", "0.41: filled"]}, "nearest_atoms": ["W 0.00 0.00 3.56", "Te -1.86 -1.07 1.89", "Te 0.00 2.15 1.89", "Te 1.86 -1.07 1.89", "Mo 0.00 0.00 0.13"], "next_states_found": [{"higher_by_eV": {"HSE06": 0.17}, "net_spin_μB": 6, "structure": "One W lies 2.06 Å beyond the sheet's outer plane of atoms, in a hollow, with 3 Te at 2.89 Å."}, {"higher_by_eV": {"HSE06": 0.28}, "net_spin_μB": 4, "structure": "One W lies 1.29 Å beyond the sheet's outer plane of atoms, in line with a site of Mo along the normal, with 3 Te at 2.59 and 2.62 (×2) Å and 1 Mo at 2.90 Å."}]}, {"charge": -1, "method": "HSE06", "net_spin_μB": 5, "structure": "One W lies 1.61 Å beyond the sheet's outer plane of atoms, in line with a site of Mo along the normal, with 3 Te at 2.70 Å and 1 Mo at 3.33 Å.", "largest_moments_μB": ["W 4.12", "Mo 0.83", "Mo -0.73", "Mo -0.72", "Mo 0.48", "Mo 0.20", "Mo 0.20"], "Bader_charges_e": ["W +0.25"], "one_electron_levels_in_the_gap_eV": {"HSE06": ["0.16: up, filled, 65% on Mo, 29% on Te, 6% on W", "0.30: up, filled, 53% on W, 25% on Te, 22% on Mo", "0.34: up, filled, 43% on W, 32% on Mo, 25% on Te", "0.43: up, filled, 47% on W, 30% on Mo, 23% on Te", "0.71: up, filled, 38% on W, 37% on Mo, 25% on Te", "0.60: down, filled, 69% on Mo, 30% on Te"], "r²SCAN+rVV10 with spin–orbit coupling": ["0.09: filled", "0.23: filled", "0.29: filled", "0.38: filled", "0.47: filled", "0.73: filled"]}, "charge_correction_eV": 0.69, "nearest_atoms": ["W 0.00 0.00 3.47", "Te 0.00 2.12 1.80", "Te -1.88 -1.14 1.90", "Te 1.88 -1.14 1.90", "Mo 0.00 -0.10 0.14"], "next_states_found": [{"higher_by_eV": {"HSE06": 0.18}, "net_spin_μB": 3, "structure": "One W lies 1.29 Å beyond the sheet's outer plane of atoms, in line with a site of Mo along the normal, with 3 Te at 2.59 and 2.63 (×2) Å and 1 Mo at 2.92 Å. Its moments are opposed (a broken-symmetry state), so this isn't a true gap between multiplets."}, {"higher_by_eV": {"HSE06": 0.24}, "net_spin_μB": 3, "structure": "One W lies 1.28 Å beyond the sheet's outer plane of atoms, in line with a site of Mo along the normal, with 3 Te at 2.57 and 2.63 (×2) Å and 1 Mo at 2.91 Å. Its moments are opposed (a broken-symmetry state), so this isn't a true gap between multiplets."}]}], "lowest_neutral_shapes_of_the_search": [{"method": "r²SCAN+rVV10, roughly, in the small cell", "above_the_lowest_eV": 0.0, "net_spin_μB": 6, "structure": "One W lies 1.68 Å beyond the sheet's outer plane of atoms, in line with a site of Mo along the normal, with 3 Te at 2.72 Å and 1 Mo at 3.41 Å."}, {"method": "r²SCAN+rVV10, roughly, in the small cell", "above_the_lowest_eV": 0.23, "net_spin_μB": 6, "structure": "One W lies 2.00 Å beyond the sheet's outer plane of atoms, in a hollow, with 3 Te at 2.84 and 2.87 (×2) Å."}, {"method": "r²SCAN+rVV10, roughly, in the small cell", "above_the_lowest_eV": 0.31, "net_spin_μB": 4, "structure": "One W lies 1.21 Å beyond the sheet's outer plane of atoms, in line with a site of Mo along the normal, with 3 Te at 2.55, 2.59 and 2.61 Å and 1 Mo at 2.87 Å."}, {"method": "r²SCAN+rVV10, roughly, in the small cell", "above_the_lowest_eV": 0.62, "net_spin_μB": 0, "structure": "One W lies 0.87 Å beyond the sheet's outer plane of atoms, in line with a site of Mo along the normal, with 3 Te at 2.52 Å and 1 Mo at 2.55 Å."}], "the_same_neutral_atoms_as_another_defect": {"lower_by_eV": {"HSE06": 4.13, "r²SCAN+rVV10": 4.04}, "method": "HSE06", "net_spin_μB": 0, "structure": "One Mo lies in the sheet's middle plane, in a hollow, with 2 Mo at 2.58 and 2.61 Å, 6 Te at 2.68 (×2), 2.73 (×2) and 2.83 (×2) Å and 1 W at 2.83 Å. One W lies in the sheet's middle plane, in a hollow, with 3 Mo at 2.60, 2.63 and 2.83 Å and 6 Te at 2.69 (×2), 2.74 (×2) and 2.85 (×2) Å. A site of Mo is empty, and around it Te–Te is 3.47, 3.52, 3.55 (×2), 3.71 and 3.87 (×4) Å, against 3.51 and 3.57 Å in the perfect sheet."}, "run_times": ["r²SCAN+rVV10 single point in our DFT code (36 atoms): 14 s on 4 vCPUs (AMD EPYC).", "r²SCAN+rVV10 rough relaxations of the search, up to eight in turn, in our DFT code, 25 runs (37 atoms): 42 to 10,760 s each on 4 vCPUs (AMD EPYC, Intel Xeon).", "relaxations with a learned potential, and not DFT (37 atoms): 9 s on one shared H100.", "relaxations with the learned potential PET-MAD, and not DFT (37 atoms): 154 s on 16 vCPUs (AMD EPYC).", "r²SCAN+rVV10 single point in our DFT code, 5 runs (108 to 109 atoms): 43 to 255 s each on 16 vCPUs (AMD EPYC, AMD EPYC 9755).", "r²SCAN+rVV10 relaxation in our DFT code, 19 runs (109 atoms): 112 to 1,876 s each on 16 vCPUs (AMD EPYC, Intel Xeon).", "HSE06 single point in our DFT code (108 atoms): 14 s on one H100.", "HSE06 relaxation in our DFT code, 9 runs (109 atoms): 12 to 61 s each on one H200.", "r²SCAN+rVV10 search for a lower electronic state in our DFT code, 4 runs (109 atoms): 341 to 956 s each on 16 vCPUs (AMD EPYC, Intel Xeon).", "HSE06 search for a lower electronic state in our DFT code (109 atoms): 111 s on one H200.", "HSE06 relaxation in our DFT code, 4 runs (109 atoms): 1,333 to 1,670 s each on 16 vCPUs (AMD EPYC 9755).", "HSE06 search for a lower electronic state in our DFT code, 2 runs (109 atoms): 3,578 to 3,878 s each on 16 vCPUs (AMD EPYC 9755).", "screened hybrid single point in our DFT code (108 atoms): 31 s on one H200.", "screened hybrid single point with a search for a lower electronic state in our DFT code, 3 runs (109 atoms): 130 to 180 s each on one H100.", "rev-vdW-DF2 single point in our DFT code (108 atoms): 26 s on 16 vCPUs (AMD EPYC).", "rev-vdW-DF2 relaxation with a search for a lower electronic state in our DFT code, 3 runs (109 atoms): 187 to 270 s each on 16 vCPUs (AMD EPYC).", "r²SCAN+rVV10 spin–orbit single point in our DFT code (108 atoms): 15 s on one H200.", "r²SCAN+rVV10 spin–orbit single point with a search for a lower electronic state in our DFT code, 3 runs (109 atoms): 49 to 75 s each on one H100.", "HSE06 search for a lower electronic state in our DFT code, in which at least one calculation stopped for want of memory (109 atoms): 4,675 s on 16 vCPUs (AMD EPYC 9755).", "HSE06 search for a lower electronic state in our DFT code (109 atoms): 59 s on one H100."]}